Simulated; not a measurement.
{"formula": "Ba3SnGe2O8", "space_group": "P-3m1", "property": "lattice thermal conductivity", "of": {"temperature_K": 300}, "method": {"name": "harmonic phonons by finite displacements in r²SCAN", "program": "Our DFT code for the forces and phonopy 4.13 for the interpolation, with our own scripts for the force constants and sums", "known_error": "In our tests of r²SCAN, 11 of 136 crystals with a measured structure had an imaginary mode, and in 7 crystals whose lowest mode was at 20i to 73i cm⁻¹, VASP's lay within 9 cm⁻¹ of it."}, "notes": ["The values leave out spin–orbit coupling.", "The remaining notes are on the crystal's structure and ground state.", "The gap in r²SCAN is typically 20 to 30% too narrow, by our tests.", "With spin–orbit coupling a gap in r²SCAN is usually too narrow, so it needn't be nearer the real one than the gap without."], "caution": "Some of these results are doubtful; see the notes after them.", "structure": {"cell": {"a": 5.957, "c": 7.64}, "sites": [["Ba", "1a", 0, 0, 0], ["Ba", "2d", "1/3", "2/3", 0.3379], ["Sn", "1b", 0, 0, 0.5], ["Ge", "2d", "1/3", "2/3", 0.7967], ["O", "2d", "1/3", "2/3", 0.0225], ["O", "6i", 0.1753, 0.8247, 0.7051]], "relaxed_in": "r²SCAN", "starting_structure": "a calculated one from the Alexandria database"}, "values": {"conductivity_W_per_m_K": null}, "ground_state": {"method": "r²SCAN", "program": "our DFT code", "energy_above_hull_meV_per_atom": 122, "magnetic_order": "none"}, "notes_on_the_results": {"notes": ["No conductivity was calculated, since the Boltzmann equation needs every phonon to be real.", "There are imaginary modes at 4 of the 4 wavevectors that were calculated. The lowest calculated mode is 106i cm⁻¹ at Γ. It has 90% of its kinetic energy on O. O moves furthest. So the crystal would distort at 0 K, unless zero-point motion prevents it. Heat can make such a structure stable, which harmonic phonons can't show."]}, "run_times": {"this_property": ["Our DFT code, r²SCAN single point (14 atoms, 144 k-points): 9 s on 4 vCPUs (AMD EPYC).", "Our DFT code, r²SCAN single point, 48 runs: from 7 s (14 atoms, 144 k-points) to 44 s (28 atoms, 72 k-points) on 16 vCPUs, summing to 19 min.", "Our DFT code, r²SCAN DFPT permittivity and Born charges with their ground state (14 atoms, 36 k-points, further k-points of its own for the field's response): 14 s on 16 vCPUs (Intel Xeon).", "phonopy, phonon spectrum and thermal properties from given force constants (14 atoms): 7 s on 4 vCPUs (Intel Xeon).", "phonopy, phonon density of states from given force constants (14 atoms): 3 s on 4 vCPUs (Intel Xeon).", "Together these used 5.2 vCPU-hours."]}}